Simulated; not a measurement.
{"formula": "YPd4GaAl2", "space_group": "R-3m", "property": "Bader charges", "method": {"name": "r²SCAN, with Bader's analysis of the density", "program": "our DFT code", "known_error": "In our tests on over 100 crystals, our DFT code's and VASP's mean charges of an element differed by 0.01 e in the median, and by about 0.3 e at most, in perchlorates, where our DFT code's match a calculation with all the electrons."}, "notes": ["Sites are numbered by element in the order of the structure's list, and are given only where an element's atoms differ by 0.05 e or more.", "A Bader charge is not an oxidation state: in a salt it's usually smaller, and in an alloy it also counts how the atoms share the space.", "Our own script averages the atoms' charges, and gives any maximum of the density on a bond between two like atoms of a non-metal or metalloid to those atoms.", "Electrons between the atoms, as in an electride, count as an atom's unless the density has a maximum there."], "structure": {"cell": {"a": 4.279, "c": 25.405}, "sites": [["Y", "3a", 0, 0, 0], ["Pd", "6c", 0, 0, 0.1334], ["Pd", "6c", 0, 0, 0.4026], ["Ga", "3b", 0, 0, 0.5], ["Al", "6c", 0, 0, 0.2423]], "relaxed_in": "r²SCAN", "starting_structure": "a calculated one from the Alexandria database"}, "values": {"mean_charges_e": {"Y": 1.8, "Pd": -1.42, "Ga": 0.6, "Al": 1.64}, "charges_of_unlike_sites_e": {"Pd1": -0.96, "Pd2": -1.88}, "mean_basin_volumes_Å3": {"Y": 15.7, "Pd": 22.6, "Ga": 11.3, "Al": 8.4}}, "ground_state": {"method": "r²SCAN", "program": "our DFT code", "energy_above_hull_meV_per_atom": 98, "magnetic_order": "none"}, "run_times": {"this_property": ["Our DFT code, r²SCAN single point with Bader charges (8 atoms, 722 k-points): 32 s on 4 vCPUs (Intel Xeon)."]}}